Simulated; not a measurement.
{"formula": "NdRu3B2", "space_group": "P6/mmm", "property": "orbital make-up of the electronic states", "method": {"name": "r²SCAN, with Löwdin's projections of the states", "program": "our DFT code", "known_error": "In our tests on 61 crystals, our DFT code and VASP agreed within 0.05 eV on a centre and 1 point on a share nine times in ten, but another choice of orbitals often changes a share by 10 to 60% of itself, and typically moves a centre by 0.1 eV, or by 0.3 for an early metal's d and 0.7 for a metal's p."}, "notes": ["Our DFT code projects the states on free atoms' orbitals, made orthogonal by Löwdin's method, and our own script averages over energy, so counts and shares are approximate.", "A shell's centre is the mean energy of the middle 80% of its filled states, over all its element's atoms, and its marks are the means around their 10% and 90% points. Its count includes its share of the bonds, so a formally empty shell has one too.", "Energies are from the Fermi level, and states are counted down to −12 eV, or −17 for Nd 5d and B 2p. A shell may have gaps between its marks, so its centre is a mean and needn't be a level. Weight in a distant band can pull a mark far out, and the centre too.", "Densities of states are of both spins, and are converged to about 5%, except beside narrow peaks and in dips. Those at the Fermi level are averaged over about 0.1 eV, so beside a steep edge they take in its tail.", "The rest of the states lies in shells that aren't named, such as most elements' outer s, or in no orbital, as between the atoms. Most metals' empty p shells aren't projected on, so their neighbours' counts and shares take in part of that weight.", "The d shell of Nd is wide enough to take in part of the neighbours' states, so its weight in the filled states and at the Fermi level can be too high.", "The remaining notes are on the crystal's structure and ground state.", "Nd is calculated as trivalent, with its 4f electrons held in the core, so their moment and levels are left out. Its PAW file is pslibrary's, regenerated with an added f projector that was set by agreement with VASP."], "structure": {"cell": {"a": 5.538, "c": 3.029}, "sites": [["Nd", "1a", 0, 0, 0], ["Ru", "3g", 0.5, 0, 0.5], ["B", "2c", "1/3", "2/3", 0]], "relaxed_in": "r²SCAN", "starting_structure": "a measured one from the Crystallography Open Database"}, "values": {"filled_shells": {"Nd 5d": {"electrons_per_atom": 2.1, "centre_eV": -2.44, "lower_mark_eV": -5.7, "upper_mark_eV": -0.7}, "Ru 4d": {"electrons_per_atom": 7.2, "centre_eV": -2.5, "lower_mark_eV": -5.5, "upper_mark_eV": -0.5}, "B 2p": {"electrons_per_atom": 2.3, "centre_eV": -3.72, "lower_mark_eV": -5.7, "upper_mark_eV": -1.2}}, "states_at_the_fermi_level_per_eV_per_atom": 0.6, "mean_states_per_eV_per_atom_in_ranges_from_the_fermi_level": {"−1.5 to 0 eV": 1.04, "−0.3 to 0 eV": 0.74, "0 to 0.3 eV": 0.62, "0 to 1.5 eV": 0.38}, "shares_at_the_fermi_level_percent": {"Ru 4d": 83, "B 2p": 8, "Nd 5d": 5, "the rest": 4}, "states_at_the_fermi_level_per_eV_per_atom_of_its_element": {"Nd 5d": 0.17, "Ru 4d": 1.0, "B 2p": 0.14}}, "ground_state": {"method": "r²SCAN", "program": "our DFT code", "energy_above_hull_meV_per_atom": 40, "magnetic_order_without_4f_moments": "none"}, "notes_on_the_results": {"notes": ["Within 1.5 eV of the Fermi level the density of states, per eV and atom and averaged over about 0.1 eV, is highest (1.44) at −0.85 eV. It stays above half of that from −1.83 to −0.12 eV, which reaches beyond those 1.5 eV. Within 1.5 eV of the Fermi level it is lowest (0.23) at +1.05 eV."]}, "run_times": {"this_property": ["Our DFT code, r²SCAN single point with density of states (6 atoms, 768 k-points, 4,312-point k-mesh for the density of states): 23 s on 4 vCPUs (AMD EPYC)."]}}